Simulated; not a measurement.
{"formula": "Ca5Ag4Zn", "space_group": "P4/mmm", "property": "surface energy and work function", "of": {"face": "(1 0 0)", "terminations": ["5 Ca, with Ag4Zn at 1.85 Å beneath it as cut", "Ag4Zn, with 5 Ca at 1.85 Å beneath it as cut"]}, "method": {"name": "r²SCAN on a slab", "program": "dft", "known_error": "In our r²SCAN tests, work functions were 0.2 eV too low on average and up to 0.7 (37 faces of 16 crystals), and five elements' mean surface energies within 21% of measurement; compounds' are untested."}, "notes": ["The surface stress is rough: in our test on one face of a metal, it went from 0.8 to 1.9 N/m with the mesh and the thickness.", "The cut breaks 23.7 Ca–Ag (3.19 Å), 7.4 Ca–Ca (3.69 Å), 5.9 Ag–Ag (3.69 Å) and 5.9 Ca–Zn (3.17 Å) bonds per nm², for the two new faces together.", "The slab's two sides differ, so its energy and stress are their means, and any pair of numbers is in the order of the terminations.", "The slab is bare and stoichiometric. A learned potential (PET-OMat) chose its cut and starting positions, from which r²SCAN relaxed it, with its middle held. A reconstruction may have been missed, and no other thickness was tried."], "values": {"mean_surface_energy_J_per_m2": 0.84, "work_function_eV": [3.08, 3.84], "mean_tensile_surface_stress_averaged_over_directions_N_per_m": 0.2, "outer_atoms_move_out_from_slab_middle_A": [{"Ca": -0.07}, {"Ag": -0.18, "Zn": -0.12}]}, "structure": {"cell": {"a": 3.689, "c": 18.287}, "sites": [["Ca", "1a", 0, 0, 0], ["Ca", "2g", 0, 0, 0.2004], ["Ca", "2g", 0, 0, 0.4017], ["Ag", "2h", 0.5, 0.5, 0.1002], ["Ag", "2h", 0.5, 0.5, 0.3013], ["Zn", "1d", 0.5, 0.5, 0.5]], "relaxed_in": "r²SCAN", "starting_structure": "a calculated one from the Alexandria database", "slab": {"atoms": 30, "thickness_A": 11.1, "surface_cell": {"a": 3.69, "b": 18.29, "gamma": 90.0}}}, "ground_state": {"method": "r²SCAN", "program": "dft", "energy_above_hull_meV_per_atom": 35, "magnetic_order": "none"}, "notes_on_the_results": {"notes": ["Another cut of this face gives 0.85 J/m², as the mean of its two sides."]}, "run_times": {"this_property": ["The learned potential PET-OMat, first guess at the structure, which DFT may not use (10 atoms): 11 s on 4 vCPUs (AMD EPYC).", "The learned potential PET-OMat, screening and relaxations of candidate slabs, 4 runs (at most 112 atoms): from 23 s (1 face) to 4.8 min (15 faces) on 16 vCPUs, summing to 6.4 min.", "r²SCAN relaxation in a fixed cell, 5 runs (cell with vacuum): from 9 s (10 atoms, 100 k-points, 4 steps) to 56 s (30 atoms, 20 k-points, 4 steps) on 16 vCPUs, summing to 2.9 min.", "r²SCAN single point, 6 runs: from 11 s (10 atoms, 900 k-points) to 2.8 min (30 atoms, 45 k-points, cell with vacuum) on 16 vCPUs, summing to 5.4 min.", "r²SCAN single point, 2 runs (10 atoms, 225 k-points, cell with vacuum): 42 to 45 s each on 4 vCPUs (AMD EPYC).", "Together these used 4.0 vCPU-hours.", "These runs were for 5 cuts of its faces together."]}}